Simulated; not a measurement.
{"formula": "Ca3GeI8", "space_group": "R-3m", "property": "one free layer's structure and bands, and the energy to peel it off the crystal", "method": {"name": "r²SCAN+rVV10, with HSE06 for the gap that is marked so", "program": "dft", "known_error": "In our tests its exfoliation energies lay within the wide scatter of measurements for three crystals and 35% under the one measurement for a fourth, the gaps of 11 monolayers were on average a fifth narrower than tunnelling spectra give on a substrate (which itself narrows them), and the ionisation energies of three dichalcogenides were within 0.15 eV of the usual values on a substrate, so that with the narrow gaps their affinities came out 0.4 to 0.6 eV too large, while wide-gap BN's ionisation energy was 1.5 eV too small. Those tests were all without HSE06."}, "notes": ["The layer's other figures leave out spin–orbit coupling.", "The shortest contact between the crystal's layers is I–I.", "The layer was relaxed with about 14 Å of vacuum between its images, keeping its symmetry, and wasn't tested for distortions or unstable vibrations. Its cell is converged to about 0.3% by its stress, with any steps made between relaxations in fixed cells.", "The space group and the ground state are the bulk crystal's, as are the sizes of the errors in the later notes, though their warnings about the method hold for the layer too.", "The remaining notes are on the crystal's structure and ground state.", "The gap of a halide in r²SCAN+rVV10 is typically 25 to 35% too narrow, by our tests."], "caution": "Some of these results are doubtful; see the notes after them.", "structure": {"free_layer": {"layer_group_in_its_standard_setting": "p-3m1", "cell": {"a": 8.832, "b": 8.832, "gamma": 120.0}, "columns": ["element", "x", "y", "height_Å"], "atoms": [["Ca", 0.0, 0.5, 0.0], ["Ca", 0.5, 0.0, 0.0], ["Ca", 0.5, 0.5, 0.0], ["Ge", 0.0, 0.0, 0.0], ["I", 0.3333, 0.6667, -1.796], ["I", 0.3232, 0.1616, -1.75], ["I", 0.8384, 0.1616, -1.75], ["I", 0.8384, 0.6768, -1.75], ["I", 0.1616, 0.3232, 1.75], ["I", 0.1616, 0.8384, 1.75], ["I", 0.6768, 0.8384, 1.75], ["I", 0.6667, 0.3333, 1.796]], "relaxed_in": "r²SCAN+rVV10"}, "bulk_crystal": {"cell": {"a": 8.832, "c": 20.951}, "sites": [["Ca", "9d", 0.5, 0, 0.5], ["Ge", "3b", 0, 0, 0.5], ["I", "6c", 0, 0, 0.2517], ["I", "18h", 0.1617, 0.8383, 0.5835]], "relaxed_in": "r²SCAN+rVV10", "starting_structure": "a calculated one from the Alexandria database"}}, "values": {"exfoliation_energy_meV_per_Å2": 10.7, "exfoliation_energy_meV_per_atom": 60, "exfoliation_energy_from_a_better_stacking_meV_per_Å2": 11.0, "layer_band_gap_eV": 3.27, "layer_gap_is_direct": false, "layer_least_direct_gap_eV": 3.44, "layer_valence_top_at": "K", "layer_conduction_bottom_at": "Γ", "layer_band_gap_hse06_eV": 3.72, "layer_band_gap_with_spin_orbit_eV": 3.17, "layer_ionisation_energy_eV": 6.46, "layer_electron_affinity_eV": 3.19, "layer_magnetic_order": "none", "layer_thickness_between_outermost_nuclei_Å": 3.59, "layer_strain_when_freed_percent": 0.0, "layer_spacing_in_the_crystal_Å": 6.98, "shortest_contact_between_layers_Å": 4.25}, "ground_state": {"method": "r²SCAN+rVV10", "program": "dft", "energy_above_hull_meV_per_atom": 6, "magnetic_order": "none"}, "notes_on_the_results": {"notes": ["By an estimate from runs of rigid layers, the crystal would gain 0.3 meV/Å² by sliding its layers to another stacking.", "Where the edges lie is less sure than the gap, since other valleys may come close.", "In HSE06, by the DFT code, at the same positions and without spin–orbit coupling, the layer's gap is 3.72 eV, indirect by 0.20 eV. The crystal's gap in HSE06 is 3.46 eV.", "In the DFT code's r²SCAN+rVV10, the layer's gap is 3.17 eV with spin–orbit coupling and 3.27 eV without.", "The remaining notes are on the crystal's structure and ground state.", "The crystal's relaxation began in space group C2/m with 12 atoms in the primitive cell, and ended within 0.03 Å of the higher symmetry of space group R-3m."]}, "run_times": {"this_property": ["r²SCAN+rVV10 single point, 7 runs (12 atoms): from 20 s (36 k-points) to 29 s (9 k-points, cell with vacuum) on 4 vCPUs (Intel Xeon), summing to 2.8 min.", "r²SCAN+rVV10 single point, 2 runs (12 atoms, 36 k-points): 10 to 12 s each on 16 vCPUs (Intel Xeon).", "r²SCAN+rVV10 relaxation in a fixed cell (12 atoms, 9 k-points, cell with vacuum, 4 steps): 34 s on 4 vCPUs (Intel Xeon).", "r²SCAN+rVV10 single point with band energies, 5 runs (12 atoms, 9 k-points, cell with vacuum): from 32 s (bands at 30 k-points) to 1.8 min (bands at 76 k-points) on 16 vCPUs (Intel Xeon), summing to 5.0 min.", "HSE06 single point with band energies (12 atoms, 9 k-points, bands at 6 k-points, cell with vacuum): 66 s on 32 vCPUs (Intel Xeon).", "HSE06 single point with band energies (12 atoms, 3×3×3 k-mesh, bands at 6 k-points): 48 s on 16 vCPUs (Intel Xeon).", "r²SCAN+rVV10+SOC single point with band energies (12 atoms, 9 k-points, bands at 11 k-points, cell with vacuum): 40 s on 16 vCPUs (Intel Xeon).", "Together these used 2.6 vCPU-hours."]}}